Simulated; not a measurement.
{"formula": "CaCO3", "space_group": "P321", "property": "Seebeck coefficient against doping and temperature", "of": {"carriers": "holes"}, "method": {"name": "Boltzmann equation at a constant relaxation time, on r²SCAN's bands with spin–orbit coupling", "program": "The DFT code and BoltzTraP2 26.3.1", "known_error": "In our only tests with gaps over 1 eV in r²SCAN, on three oxides and TiCoSb, whose gaps reach 2.2 eV, it fell short of all 14 measured coefficients, typically by a third. Our checks add no k-points between the lines that a note describes, so a value can occasionally be off by several times what they show, above all where many bands cross near an edge, as in a supercell."}, "notes": ["Each mass is that of one parabolic band with as many holes and the same conductivity or Seebeck coefficient.", "The values without an axis are for grains of all orientations side by side.", "While one sign of carrier conducts, the coefficient depends on how the relaxation time changes with energy, and not on its length. The second set of values has scattering in proportion to the density of states, which in doped crystals missed measurements by more, nearly always falling short, and sometimes had the wrong sign.", "Doping only moves the Fermi level in the static crystal's bands, which is crude at 10²¹ per cm³. Phonon drag and polarons are left out, and whether the crystal can be so doped or so heated isn't calculated.", "The remaining notes are on the crystal's structure and ground state.", "The gap in r²SCAN is typically 20 to 30% too narrow, by our tests."], "caution": "Some of these results are doubtful; see the notes after them.", "structure": {"cell": {"a": 4.978, "c": 8.618}, "sites": [["Ca", "1a", 0, 0, 0], ["Ca", "2d", "1/3", "2/3", 0.3347], ["C", "1b", 0, 0, 0.5], ["C", "2d", "1/3", "2/3", 0.8296], ["O", "3f", 0.7417, 0, 0.5], ["O", "6g", 0.077, 0.4063, 0.8297]], "relaxed_in": "r²SCAN", "starting_structure": "a calculated one from the Materials Project"}, "values": {"net_doping_per_cm3": [1e+18, 1e+19, 1e+20, 1e+21], "seebeck_coefficient_microvolt_per_K": {"300 K": [760, 561, 364, 176], "600 K": [834, 636, 438, 241], "900 K": [863, 665, 466, 268]}, "seebeck_coefficient_with_scattering_by_density_of_states_microvolt_per_K": {"300 K": [712, 513, 316, 134], "600 K": [800, 602, 404, 212], "900 K": [848, 650, 452, 256]}, "seebeck_coefficient_by_axis_microvolt_per_K": {"a": {"300 K": [764, 566, 368, 180], "600 K": [837, 639, 440, 244], "900 K": [865, 667, 468, 270]}, "c": {"300 K": [732, 534, 336, 145], "600 K": [811, 612, 414, 220], "900 K": [845, 647, 448, 250]}}, "conductivity_over_relaxation_time_1e18_per_ohm_m_s": {"300 K": [0.0078, 0.078, 0.77, 7.1], "600 K": [0.0059, 0.059, 0.59, 5.6], "900 K": [0.0047, 0.047, 0.47, 4.5]}, "conductivity_over_relaxation_time_by_axis_1e18_per_ohm_m_s": {"a": {"300 K": [0.01, 0.1, 1.0, 9.3], "600 K": [0.0078, 0.078, 0.78, 7.5], "900 K": [0.0064, 0.064, 0.63, 6.1]}, "c": {"300 K": [0.0032, 0.032, 0.31, 2.6], "600 K": [0.002, 0.02, 0.19, 1.8], "900 K": [0.0014, 0.014, 0.14, 1.3]}}, "fermi_level_below_the_valence_band_top_eV": {"300 K": [-0.17, -0.11, -0.05, 0.02], "600 K": [-0.39, -0.28, -0.16, -0.03], "900 K": [-0.64, -0.46, -0.28, -0.09]}, "conductivity_mass_in_electron_masses": {"300 K": [3.6, 3.6, 3.7, 4.0], "600 K": [4.8, 4.8, 4.8, 5.0], "900 K": [6.0, 6.0, 6.0, 6.2]}, "seebeck_mass_in_electron_masses": {"300 K": [7.9, 7.9, 7.8, 7.7], "600 K": [7.0, 7.0, 7.0, 6.8], "900 K": [5.8, 5.8, 5.8, 5.6]}, "highest_power_factor_over_relaxation_time_1e10_W_per_m_K2_s": {"300 K": 22, "600 K": 33, "900 K": 33}, "doping_at_that_power_factor_per_cm3": {"300 K": 1e+21, "600 K": 1e+21, "900 K": 1e+21}, "seebeck_coefficient_at_that_power_factor_microvolt_per_K": {"300 K": 176, "600 K": 241, "900 K": 268}, "gap_of_these_bands_eV": 5.73}, "ground_state": {"method": "r²SCAN", "program": "dft", "energy_above_hull_meV_per_atom": 8, "magnetic_order": "none"}, "notes_on_the_results": {"notes": ["The bands have a gap of 5.73 eV, against a gap of 5.73 eV without spin–orbit coupling.", "Within 0.3 eV of their top, the valence bands have maxima at M (2 valleys), at M (one valley), at L (one valley, 0.10 eV lower) and at K (2 valleys, 0.12 eV lower). Valleys with a barrier of under 15 meV between them count as one. Where two bands cross, the interpolation can make the crossing look like a valley.", "The sums count the calculated bands' states within 1.2 eV of the band edges, with BoltzTraP2's limit on the Fermi function's argument (fd._FD_XMAX) set to 60. For the second set, our script finds the mean squared velocity at each energy in bins of 0.005 meV, on up to eight randomly shifted k-meshes.", "BoltzTraP2 interpolated the bands from 794 k-points that symmetry leaves distinct, and misses further points near the edges by about 1 meV. The crystal's lattice planes lie up to 8.6 Å apart, so each k-point near a band edge was put on a line of 12 across the zone, at right angles to those planes. As a check, the sums were repeated with lines of half as many, and with a Fourier series that is smoother from one line to the next, each time with other random shifts. That changes the given tables of Seebeck coefficients and conductivities by 1% or less, with a coefficient's size taken as at least 86 μV/K and at most 500.", "The highest power factor is sought among the dopings of 10¹⁷ to 10²¹ per cm³ that give the coefficient the carriers' own sign, and leave the Fermi level within 0.5 eV of the gap. At 300, 600 and 900 K it is still rising at one of those limits.", "The remaining notes are on the crystal's structure and ground state.", "The crystal's relaxation began in space group C2 with 15 atoms in the primitive cell, and ended within 0.03 Å of the higher symmetry of space group P321.", "The crystal lies 8 meV per atom above another structure of this formula, a measured one (COD 9000965) in space group R-3c."]}, "run_times": {"this_property": ["r²SCAN+SOC single point with band energies, 2 runs (15 atoms, 48 k-points): 24 s (bands at 62 k-points) and 88 s (bands at 259 k-points) on 16 vCPUs (AMD EPYC).", "r²SCAN+SOC single point with band energies, 3 runs (15 atoms, 48 k-points, bands at 173 k-points): 1.8 to 2.2 min each on 16 vCPUs (Intel Xeon), summing to 6.0 min.", "BoltzTraP2, band interpolation and Boltzmann transport, 3 runs (15 atoms, 20 bands): from 27 s to 31 s (both of those: 794 irreducible k-points) on 4 vCPUs (AMD EPYC), summing to 87 s.", "BoltzTraP2, band interpolation and search for valleys (15 atoms, 20 bands, 281 irreducible k-points): 4 s on 4 vCPUs (AMD EPYC).", "Together these used 2.2 vCPU-hours."]}}